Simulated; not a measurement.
{"formula": "C12H17PS3", "space_group": "P2_1", "property": "Bader charges", "method": {"name": "r²SCAN+rVV10, with Bader's analysis of the density", "program": "our DFT code", "known_error": "In our tests on over 100 crystals, our DFT code's and VASP's mean charges of an element differed by 0.01 e in the median, and by about 0.3 e at most, in perchlorates, where our DFT code's match a calculation with all the electrons."}, "notes": ["Sites are numbered by element in the order of the structure's list, and are given only where an element's atoms differ by 0.05 e or more.", "A Bader charge is not an oxidation state: in a salt it's usually smaller, and in an alloy it also counts how the atoms share the space.", "Our own script averages the atoms' charges, and gives any maximum of the density on a bond between two like atoms of a non-metal or metalloid to those atoms.", "The remaining notes are on the crystal's structure and ground state.", "In a crystal of molecules, the gap in r²SCAN+rVV10 was typically 35 to 45% narrower than by G₀W₀ in our tests."], "values": {"mean_charges_e": {"C": -0.21, "H": 0.06, "P": 2.6, "S": -0.39}, "charges_of_unlike_sites_e": {"C1": -0.03, "C2": -0.04, "C3": -0.1, "C4": -0.04, "C5": -0.09, "C6": -0.68, "C7": -0.63, "C8": -0.04, "C9": -0.08, "C10": -0.09, "C11": -0.04, "C12": -0.66, "S1": -1.06, "S2": -0.05, "S3": -0.05}, "mean_basin_volumes_Å3": {"C": 10.7, "H": 6.3, "P": 6.9, "S": 28.8}}, "structure": {"cell": {"a": 6.549, "b": 7.129, "c": 14.478, "beta": 100.41}, "sites": [["C", "2a", 0.0132, 0, 0.4902], ["C", "2a", 0.0586, 0.033, 0.5861], ["C", "2a", 0.1417, 0.4514, 0.0581], ["C", "2a", 0.1618, 0.0344, 0.4346], ["C", "2a", 0.2116, 0.2634, 0.1034], ["C", "2a", 0.2549, 0.099, 0.6277], ["C", "2a", 0.2869, 0.9021, 0.8016], ["C", "2a", 0.3568, 0.1004, 0.4757], ["C", "2a", 0.3679, 0.7868, 0.116], ["C", "2a", 0.4037, 0.7432, 0.7639], ["C", "2a", 0.4048, 0.1314, 0.5721], ["C", "2a", 0.4348, 0.7283, 0.2178], ["H", "2a", 0.0588, 0.5083, 0.3709], ["H", "2a", 0.0408, 0.4197, 0.9912], ["H", "2a", 0.0512, 0.5328, 0.1005], ["H", "2a", 0.0732, 0.1747, 0.0966], ["H", "2a", 0.1384, 0.4465, 0.5414], ["H", "2a", 0.1247, 0.0092, 0.3596], ["H", "2a", 0.1207, 0.8683, 0.7854], ["H", "2a", 0.2204, 0.8608, 0.1096], ["H", "2a", 0.3263, 0.6269, 0.2383], ["H", "2a", 0.3462, 0.7247, 0.6886], ["H", "2a", 0.3213, 0.1935, 0.0662], ["H", "2a", 0.3296, 0.914, 0.8778], ["H", "2a", 0.369, 0.6131, 0.7979], ["H", "2a", 0.4317, 0.8539, 0.2614], ["H", "2a", 0.473, 0.1283, 0.4327], ["H", "2a", 0.4418, 0.682, 0.3972], ["H", "2a", 0.4812, 0.8824, 0.0947], ["P", "2a", 0.3031, 0.1368, 0.7533], ["S", "2a", 0.1015, 0.3065, 0.7957], ["S", "2a", 0.3172, 0.2622, 0.2286], ["S", "2a", 0.3418, 0.6038, 0.0276]], "relaxed_in": "r²SCAN+rVV10", "starting_structure": "a measured one from the Crystallography Open Database"}, "ground_state": {"method": "r²SCAN+rVV10", "program": "our DFT code", "energy_above_hull_meV_per_atom": 104, "magnetic_order": "none"}, "run_times": {"this_property": ["Our DFT code, r²SCAN+rVV10 single point with Bader charges (66 atoms, 60 k-points): 35 s on 16 vCPUs (AMD EPYC)."]}}